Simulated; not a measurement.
{"step": "Ru(EtCp)(dmpd)* + O* → Ru(CH3C(CH2)CHC(CH2)CH2)(EtCp)* + OH*", "covered_by": "O*, 10 in the cell, or 5.9 a nm²", "abbreviations": {"dmpd": "2,4-dimethylpentadienyl, C7H11", "EtCp": "ethylcyclopentadienyl, C7H9"}, "face": "Ru(10-15)", "about": "Part of a network of reactions for the thermal atomic layer deposition of Ru on itself. The slab was cut from the crystal at rev-vdW-DF2's lattice (a = 2.711, c = 4.276 Å), and is 7.2 Å thick, with its lowest 50% of atoms held. It has narrow (0001) terraces, between steps of both close-packed sorts. In rev-vdW-DF2's tests of this slab with Cl, CO and an adatom, a finer k-mesh than the energies' moved an energy of adsorption by up to 0.01 eV (0.6%), a wider cell (where the site was the same) by 0.01 eV (0.6%), and more held layers by 0.13 eV (7.0%), where the percentages are of those energies' mean size.", "method": "Plane-wave PAW DFT in our DFT code. rev-vdW-DF2 made the structures and vibrations, from starts that learned potentials proposed, and r²SCAN+rVV10, optB88-vdW and RPBE are single points on those structures. optB88-vdW is close kin to rev-vdW-DF2, so their agreement shows little. RPBE has no dispersion, so it binds large fragments too weakly, to the slab and to each other. A star marks what is adsorbed. Energies are electronic, with no zero-point energy unless they say so. PET-MAD ran with D3 dispersion. The slab is Ru100, with its lowest 50 atoms held, in a cell of 1.69 nm² by 25 Å, with a dipole correction. Its k-mesh is 2×2 shifted for structures and 2×2 shifted for energies, which are extrapolated from a Gaussian smearing of 0.2 eV. Each energy had a search for lower electronic states. rev-vdW-DF2's also tested for a magnet, and the other methods have spin only where it found one. In a bond or a structure the slab's atoms are marked (s) and the layer's (l), and z is from the slab's highest atom under the layer alone. Atoms count as bonded within 1.22 times the sum of their covalent radii plus 0.1 Å, and hollows of different stacking aren't told apart. Wavenumbers are with the slab held still, so by the reduced mass the stretch of a bond to one of its atoms is too low, by up to about half where that atom is much the lighter. The layer is held still too, so the stretch of a heavy atom's bond to one of its light atoms can be several times too low. The layer's copies are spectators, and whatever the equation names is added to them. Every structure has that same count, which stay whole on the slab but are arranged anew, and its energy is taken against the layer alone, as its own search arranged it, which needn't be the lowest way. What is added can squeeze the spectators into the rest of a small cell, which can cost more than on a wide face at this coverage. Only a metal atom that is added, bare or in a complex, may bond to spectators, and not if one of its ligands is their like. Any other bond to one counts as another species, and so as another step. Whether such a layer would form, or last at a process's temperature, isn't tested here. Each reactant and product is at its lowest found, in a cell of its own with the whole layer. But Ru(EtCp)(dmpd)* was sought by landing the free molecule, so a lower form may lie behind a barrier. A path may pass through such a form, and the values still count from the given one.", "the_layer_alone_in_rev-vdW-DF2": {"copies_by_their_bonds": {"O to 3 Ru": 8, "O to 2 Ru": 2}}, "search": "The learned potential PET-MAD began 18 scans and 40 guesses with the bonds half made, tried tops in 96 further arrangements of the spectators, and refined the lowest. A further search put DFT's top on the clean face among the spectators. Another search began from a low pose of Ru(EtCp)(dmpd)* that DFT had relaxed. DFT tried only the lowest few paths, and a lower one may exist. Moves between sites, of the spectators too, are taken to be faster than the step.", "known_errors": ["Against 15 barriers of small molecules on Ru, Rh, Ir and NiAl, derived from measurements (three are those of functionals that match molecular beams, one of them RPBE), the mean absolute error was 0.41 eV (46% of the mean size) in rev-vdW-DF2, 0.50 (55%) in r²SCAN+rVV10, 0.35 (39%) in optB88-vdW and 0.16 (18%) in RPBE. On average rev-vdW-DF2 put the 7 from the gas 0.56 eV (77%) too low, the 5 splittings on the surface 0.29 eV (31%) too low and the 3 recombinations 0.28 eV (22%) too high. In rev-vdW-DF2, 29 differences between them of over 0.2 eV (0.87 on average) were 58% off, and 86% had the right sign. So rev-vdW-DF2 missed our pass mark (0.2 eV and 25%, with differences under 50% off and 85% right in sign). RPBE met it. Trends between faces are barely tested. No measured case had a halogen, a precursor or a large ligand, or was on Mo or a silicide.", "In all 26 whole reactions that were checked against tabulated enthalpies (of metal halides, carbonyls and RuO₄), all four methods put the way from the gaseous precursor to the film too far uphill, by a mean 1.6 to 1.9 eV a molecule (47% to 57% of the mean size). Their spread doesn't show this error, and how it's shared among the steps is unknown.", "That check is of clean faces. Among spectators only two values were checked, water's binding among O on Ru and CO's barrier to burning among O on Rh (with 0.44 of a layer, against the measured 0.5), and the mean absolute error was 0.18 eV (20% of the mean size) in rev-vdW-DF2, 0.33 (37%) in r²SCAN+rVV10, 0.18 (21%) in optB88-vdW and 0.27 (30%) in RPBE. These are too few for a pass.", "A lower arrangement may exist. A fragment that is no step's reactant has seldom had such a start.", "Of 161 random states and tops on covered faces, a search twice as long from another seed found one lower by over 0.1 eV for 29 (18%), by 1.12 eV at most, and only a higher one for 25. It found one for 1 of the 2 that had none.", "In 14 random cases with no spin in the narrower cells, VASP's r²SCAN+rVV10 gave the saddles' heights over their two ends within 0.008 eV of this program's on average (1.0% of their mean size), and 0.04 eV at worst."], "outcome": "The top is a saddle that was converged on DFT's forces, with a negative curvature along its mode. DFT relaxations from its two sides gave the structures before and after it. Those could stop at 0.05 eV/Å, so either may be a shelf and no true minimum.", "top_above_the_reactants_eV": {"covered": {"rev-vdW-DF2": 1.34, "r²SCAN+rVV10": 1.26, "optB88-vdW": 1.39, "RPBE": 1.56, "range": "0.30 eV, 22% of their mean size (0.13 eV without RPBE)"}, "clean": {"r²SCAN+rVV10": 1.79, "optB88-vdW": 2.04, "RPBE": 2.84}}, "rise_of_the_top_from_the_clean_face_eV": {"rev-vdW-DF2": 1.42, "r²SCAN+rVV10": 1.56, "optB88-vdW": 0.94, "RPBE": 0.77, "range": "0.79 eV, 67% of their mean size (0.62 eV without RPBE)", "signs": "agree"}, "rates": {"about": "By transition-state theory, at kT/h over the highest in free energy of the top and the two sides, with no tunnelling, diffusion or count of equivalent paths. Where two fragments meet, a constant is per site, and is to be multiplied by both coverages. The adsorbate's atoms vibrate harmonically on a rigid slab, with imaginary modes and those under 50 cm⁻¹ raised to that, which understates the entropy of what is loosely bound. They leave out the layer's own vibrations and the entropy of its arrangements. The products apart have no energy here, so no rise to them is counted.", "°C": [200, 300, 400], "forward": {"rev-vdW-DF2_zero_point_change_to_the_top_eV": -0.16, "rev-vdW-DF2_prefactor_over_the_top_at_300_°C_per_s": "4.9e+12", "log10_rate_constant_per_s": {"rev-vdW-DF2": [0.0, 2.3, 3.9], "r²SCAN+rVV10": [0.9, 3.0, 4.5], "optB88-vdW": [-0.5, 1.8, 3.5], "RPBE": [-2.3, 0.4, 2.3], "range": [3.2, 2.6, 2.2], "range_without_RPBE": [1.4, 1.2, 1.0]}}}, "in_rev-vdW-DF2": {"apart": {"Ru(EtCp)(dmpd)*": "Ru to 3 Ru; C to 1 Ru (×4)", "O*": "O to 3 Ru"}, "along_the_path": {"before": {"eV_against_the_top_on_the_structures_mesh": -1.28, "parting_C16–H17_Å": 1.1, "forming_H17–O36_Å": 2.18, "bonded": "Ru to 3 Ru; C to 1 Ru (×4); O to 3 Ru"}, "top": {"eV_against_the_top_on_the_structures_mesh": 0.0, "parting_C16–H17_Å": 1.53, "forming_H17–O36_Å": 1.11, "bonded": "Ru to 3 Ru; C to 1 Ru (×3); O to 3 Ru"}, "after": {"eV_against_the_top_on_the_structures_mesh": -0.19, "parting_C16–H17_Å": 2.03, "forming_H17–O36_Å": 0.99, "bonded": "Ru to 3 Ru; C to 1 Ru (×3); O to 2 Ru"}}, "at_the_top": {"bonds_to_the_slab_Å": {"Ru1–Ru(s)": [2.5, 2.67, 2.91], "C2–Ru(s)": [2.21], "C10–Ru(s)": [2.15], "C13–Ru(s)": [2.14], "O36–Ru(s)": [2.05, 2.14, 2.28]}, "own_bonds_Å": {"C2–C5": 1.42, "C5–C6": 1.51, "C5–C10": 1.45, "C10–C12": 1.45, "Ru1–C13": 2.36, "C12–C13": 1.49, "Ru1–H15": 1.9, "C13–H15": 1.15, "C12–C16": 1.41, "C20–C24": 1.54, "Ru1–C27": 2.25, "C24–C27": 1.5, "Ru1–C28": 2.24, "C27–C28": 1.43, "Ru1–C30": 2.19, "C28–C30": 1.44, "Ru1–C32": 2.18, "C30–C32": 1.44, "Ru1–C34": 2.18, "C27–C34": 1.44, "C32–C34": 1.43}, "bader_charge_e": -0.43, "bader_charges_e": {"Ru1": 0.42, "C2": -0.14, "C5": -0.04, "C6": 0.01, "C10": -0.16, "C12": -0.03, "C13": -0.27, "C16": -0.16, "C20": 0.03, "C24": 0.07, "C27": -0.06, "C28": -0.1, "C30": -0.09, "C32": -0.07, "C34": -0.1, "O36": -0.98}, "work_function_eV": {"the_layer_alone": 5.87, "with_it": 4.5}, "wavenumbers_cm-1": "801i 35 59 69 77 90 98 105 124 140 162 172 198 206 215 222 233 246 272 305 321 336 344 363 365 370 419 428 445 461 518 547 554 567 578 600 636 641 663 739 760 774 800 808 818 845 867 871 893 896 901 935 953 966 977 983 1008 1015 1027 1033 1036 1043 1057 1091 1153 1182 1184 1209 1226 1241 1259 1292 1310 1341 1345 1348 1353 1365 1371 1399 1422 1426 1432 1442 1445 1446 1456 1461 1489 2488 2919 2936 2949 2960 2973 2987 3007 3011 3017 3024 3024 3033 3050 3108 3110 3118 3133 3155", "to_the_nearest_spectators_Å": ["H3–O(l) 2.27", "H9–O(l) 2.28", "H25–O(l) 2.45"], "structure_Å": "Ru1 0.00 0.00 1.58; C2 0.83 -6.21 1.92; H3 -0.22 -6.45 1.78; H4 1.42 -6.97 2.45; C5 1.25 -4.86 2.08; C6 2.62 -4.60 2.66; H7 3.09 -3.70 2.22; H8 2.50 -4.41 3.74; H9 3.30 -5.45 2.53; C10 0.47 -3.65 1.90; H11 1.06 -2.74 2.06; C12 -0.95 -3.37 1.96; C13 -1.33 -1.94 1.84; H14 -2.39 -1.74 2.02; H15 -0.75 -1.37 2.65; C16 -2.02 -4.27 2.16; H17 -2.96 -3.77 1.07; H18 -1.87 -5.34 2.17; H19 -2.84 -3.91 2.80; C20 3.92 0.39 4.07; H21 4.24 1.25 3.46; H22 3.58 0.76 5.04; H23 4.81 -0.25 4.23; C24 2.83 -0.41 3.35; H25 3.22 -0.79 2.39; H26 2.55 -1.30 3.95; C27 1.61 0.41 3.10; C28 0.34 0.33 3.76; H29 0.09 -0.41 4.53; C30 -0.55 1.32 3.23; H31 -1.59 1.50 3.52; C32 0.18 2.07 2.25; H33 -0.19 2.93 1.70; C34 1.49 1.49 2.16; H35 2.29 1.84 1.51; O36 -3.65 -3.30 0.32; Ru(s) 0.26 0.68 -0.99; Ru(s) -2.17 0.98 -0.10; Ru(s) -0.93 -1.47 -0.21; Ru(s) 1.70 -6.24 -0.12; Ru(s) 0.33 -3.89 -0.23; Ru(s) -2.91 -2.66 -1.58; Ru(s) -5.51 -2.48 -0.72; Ru(s) -4.25 -4.77 -0.98; O(l) -1.33 -6.27 -0.19; O(l) 3.35 -6.94 0.79; O(l) 5.29 -1.30 1.19"}}, "notes": ["Some of the clean face's values are from a cell of another width."], "run_times": ["a search for a fragment's layers with the learned potential PET-MAD (140 atoms): 4,876 s on 16 vCPUs (AMD EPYC).", "anneals by molecular dynamics, and relaxations with a learned potential, and not DFT (110 atoms): 48 s on one shared H100.", "relaxations with a learned potential, and not DFT (110 atoms): 1 s on one shared H100.", "rev-vdW-DF2 relaxation of a slab in our DFT code, 5 runs (110 atoms): 116 to 277 s each on 16 vCPUs (AMD EPYC, AMD EPYC 9755).", "rev-vdW-DF2 single point on a slab in our DFT code, with a search for lower electronic states, 4 runs (110 to 146 atoms): 81 to 1,478 s each on 16 vCPUs (AMD EPYC, AMD EPYC 9755).", "a search for a fragment's poses with the learned potential PET-MAD (135 atoms): 2,777 s on 16 vCPUs (AMD EPYC).", "a search for a step's saddles with the learned potential PET-MAD, 4 runs (136 to 146 atoms): 1,048 to 2,943 s each on 16 vCPUs (AMD EPYC, Intel Xeon).", "a search for a fragment's poses among spectators with the learned potential PET-MAD (145 atoms): 1,449 s on 16 vCPUs (AMD EPYC).", "rev-vdW-DF2 search for a saddle and its ends in our DFT code, with the learned potential PET-MAD choosing the steps, 3 runs (146 atoms): 1,751 to 4,594 s each on 16 vCPUs (AMD EPYC, AMD EPYC 9755).", "r²SCAN+rVV10 single point on a slab in our DFT code, with a search for lower electronic states, 2 runs (110 to 146 atoms): 335 to 690 s each on 16 vCPUs (AMD EPYC, AMD EPYC 9755).", "optB88-vdW single point on a slab in our DFT code, with a search for lower electronic states, 2 runs (110 to 146 atoms): 96 to 221 s each on 16 vCPUs (AMD EPYC, AMD EPYC 9755).", "RPBE single point on a slab in our DFT code, with a search for lower electronic states, 2 runs (110 to 146 atoms): 61 to 195 s each on 16 vCPUs (AMD EPYC, AMD EPYC 9755).", "rev-vdW-DF2 force constants of an adsorbate by finite differences in our DFT code, 6 runs (146 atoms): 3,020 to 3,886 s each on 16 vCPUs (AMD EPYC 9755)."]}